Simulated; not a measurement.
{"formula": "Cu4Au4Al3", "space_group": "I4/mmm", "property": "optical response and colour of a metal", "method": {"name": "r²SCAN", "program": "dft", "known_error": "In our tests on 21 metals, its reflectance near 633 nm missed the measured one by 4 percentage points in the median, but by 19 to 28 in copper, TiN and AuAl₂, and in an earlier test by 38 in VN."}, "notes": ["The spectrum is that of independent particles, without local fields or spin–orbit coupling. The free electrons' damping isn't calculated, but taken as 0.1 eV. The transitions between bands are smeared by 0.1 eV, and their lifetimes, which would smooth peaks and dips, are left out.", "A reflectance is a flat surface's at normal incidence, and the colour is that of its mirror reflection in daylight. They and ε are means over polarisations. The film is free-standing and has that mean ε, and the sunlight is AM1.5G. The sphere is far smaller than the wavelength, and a value for a range is a mean over photon energy.", "r²SCAN puts the filled d bands of Cu and Au too high, so any transitions from them begin too low, in a true metal by some tenths of an eV.", "The lowest plasmon is taken as the first energy at which ε₁ rises through zero with an ε₂ under 2, or under 5 if that zero is sharp. The strongest peak of energy loss can lie far higher. Over 8 eV ε₁ often grazes zero, so the plasmon can be many eV wide, and another zero could have counted. Its energy hasn't been tested against measurement."], "values": {"unscreened_plasma_energy_of_free_electrons_eV": 6.57, "least_unscreened_plasma_energy_over_polarisations_eV": 4.43, "polarisation_of_plasmon_and_onset": "across c", "lowest_plasmon_eV": 12.82, "interband_onset_eV": null, "reflectance_percent": {"450 nm": 57, "550 nm": 69, "633 nm": 78, "650 nm": 78}, "permittivity_at_633_nm": {"ε1": -18, "ε2": 14}, "interband_ε2": {"0.5 eV": 65, "0.75 eV": 75, "1 eV": 42, "1.25 eV": 32, "1.5 eV": 32, "2 eV": 12, "3 eV": 9.8, "5 eV": 5.7}, "plasmonic_quality_−ε1/ε2_at_633_nm": 1.4, "colour_CIELAB": {"L*": 86, "a*": 5, "b*": 11, "C*": 12}, "sunlight_absorbed_by_an_opaque_piece_percent": 27, "daylight_through_a_10_nm_film_percent": 33, "width_of_hyperbolic_range_eV": 0.0, "absorption_of_a_small_sphere_in_water_um2_per_um3": {"400 to 700 nm": 19, "700 to 1350 nm": 2.7}, "mean_interband_ε2_from_800_to_2500_nm": 48}, "structure": {"cell": {"a": 3.217, "c": 30.595}, "sites": [["Cu", "4e", 0, 0, 0.0942], ["Cu", "4e", 0, 0, 0.2688], ["Au", "4e", 0, 0, 0.1817], ["Au", "4e", 0, 0, 0.4525], ["Al", "2a", 0, 0, 0], ["Al", "4e", 0, 0, 0.3636]], "relaxed_in": "r²SCAN", "starting_structure": "a calculated one from the Alexandria database"}, "ground_state": {"method": "r²SCAN", "program": "dft", "energy_above_hull_meV_per_atom": 31, "magnetic_order": "none"}, "notes_on_the_results": {"notes": ["The free electrons' plasma energy is 6.57 eV (7.4 across c and 4.4 along c). The plasmon is given for light polarised across c, where the crystal conducts best. With the transitions between bands, the lowest plasmon lies at 12.82 eV, where that polarisation's ε₁ rises through zero and ε₂, with the free electrons' part, is 2.0.", "Up to 8 eV, the mean ε₂ of the transitions between bands has a local peak of 12 at 2.7 eV. For light polarised across c, the ε₂ of the transitions between bands is already over 1 at 0.3 eV, the lowest energy that is looked at, so no onset is given. A clear window, in which it stays under 1 just above the plasmon, is looked for only where the plasmon lies under 5 eV.", "At 633 nm, depending on the polarisation, it reflects 78% across c and 76% along c, a contrast of 3 points by the unrounded values.", "The absorption of a small sphere of it in water has no strong, clear peak between 0.5 and 5 eV, but rises to 88 μm² per μm³ by 5 eV. The sphere's plasmon needs ε₁ near −3.5 and a small ε₂.", "From 0.57 eV to 0.74 eV, ε₁ is negative for one polarisation and positive for another. But to count as hyperbolic it has to be larger in size than ε₂ in both, and no such range is 0.05 eV wide. Within that stretch it comes nearest at 0.68 eV, where ε is −97 + 70i across c and 13 + 105i along c.", "The remaining notes are on the crystal's structure and ground state.", "The crystal's relaxation began in space group Immm with 11 atoms in the primitive cell, and ended within 0.03 Å of the higher symmetry of space group I4/mmm."]}, "run_times": {"this_property": ["r²SCAN single point with independent-particle optics (11 atoms, 400 k-points, 100-point k-mesh for the optics, 132 bands, k·p interpolation between the k-points): 1.9 min on 4 vCPUs (AMD EPYC)."]}}